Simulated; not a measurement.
{"formula": "Ba2PtZrO6", "space_group": "Fm-3m", "property": "dielectric response", "method": {"name": "r²SCAN perturbation theory, at 0 K", "program": "dft", "known_error": "In our tests against measurements, in r²SCAN, electronic permittivities over 5, in transition metals' compounds, were typically 16% too high (12 crystals), and static ones under 20 in those compounds were 13% off (10, mostly measured at room temperature)."}, "notes": ["The indices and the reflectance, at normal incidence, hold well below the gap and above the vibrations, and the polarisability is by Clausius and Mossotti's relation.", "Tensors have x along a and y in the plane of a and b, and a Born tensor is that of the atom at its site's listed position, with a row for each direction of the field.", "The listed frequencies are harmonic, at Γ and transverse, with each degenerate set given once. Stability away from Γ wasn't calculated.", "The values leave out spin–orbit coupling.", "The remaining notes are on the crystal's structure and ground state.", "In our tests on compounds of Rh, Ir, Pd, Pt or Au with oxygen or a halogen, the gap in r²SCAN was typically 30 to 50% narrower than HSE06's, which may itself be too wide.", "With spin–orbit coupling a gap in r²SCAN is usually too narrow, so it needn't be nearer the real one than the gap without."], "caution": "Some of these results are doubtful; see the notes after them.", "structure": {"cell": {"a": 8.211}, "sites": [["Ba", "8c", 0.25, 0.25, 0.25], ["Pt", "4a", 0, 0, 0], ["Zr", "4b", 0.5, 0.5, 0.5], ["O", "24e", 0.2464, 0, 0]], "relaxed_in": "r²SCAN", "starting_structure": "a calculated one from the Alexandria database"}, "values": {"static_permittivity": 19.7, "electronic_permittivity": 5.53, "ionic_permittivity": 14.2, "refractive_index": 2.35, "principal_refractive_indices": [2.351, 2.351, 2.351], "birefringence": 0.0, "reflectance_below_the_gap": 0.162, "electronic_polarisability_Å3_per_formula_unit": 19.9, "static_permittivity_tensor": [[19.7, 0, 0], [0, 19.7, 0], [0, 0, 19.7]], "electronic_permittivity_tensor": [[5.53, 0, 0], [0, 5.53, 0], [0, 0, 5.53]], "born_charges_e": [{"site": "Ba", "mean": 2.79}, {"site": "Pt", "mean": 3.39}, {"site": "Zr", "mean": 7.03}, {"site": "O", "mean": -2.67, "tensor": [[-4.79, 0, 0], [0, -1.61, 0], [0, 0, -1.61]]}], "infrared_active_frequencies_cm-1": [125, 255, 333, 546], "permittivity_that_each_adds": [5.35, 3.01, 2.82, 3.05], "other_optical_frequencies_cm-1": [118, 129, 299, 346, 682, 778], "highest_polar_longitudinal_frequency_cm-1": 719}, "ground_state": {"method": "r²SCAN", "program": "dft", "energy_above_hull_meV_per_atom": 0, "magnetic_order": "none"}, "notes_on_the_results": {"notes": ["The k-mesh may be coarse for the vibrations. It wasn't refined further, since a small error in their forces would change the static permittivity by under 4%.", "Of the 14.2 that the ions add to the mean permittivity, 5.35 comes from the vibration at 125 cm⁻¹ (kinetic energy 57% Ba, 28% Pt and 10% O), 3.05 from that at 546 cm⁻¹ (94% O) and 3.01 from that at 255 cm⁻¹ (80% Zr and 16% Pt). The polar vibrations' mean frequency, weighted by what each adds and taken over inverse squares, is 183 cm⁻¹.", "The lowest optical vibration's kinetic energy is 100% Ba, and the highest one's 100% O.", "The structure's symmetry forbids piezoelectricity."]}, "run_times": {"this_property": ["r²SCAN DFPT Γ-point phonons, permittivity and Born charges with their ground state (10 atoms, 5×5×5 k-mesh, further k-points of its own for the field's response): 25 s on 16 vCPUs (AMD EPYC)."]}}